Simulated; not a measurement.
{"formula": "In4GeS3", "space_group": "I4/mmm", "property": "lattice thermal conductivity", "of": {"temperature_K": 600}, "method": {"name": "the phonons' Boltzmann equation with three-phonon, four-phonon and isotope scattering but none by electrons, and wave-like tunnelling between branches, on forces from r²SCAN", "program": "The DFT code, phono3py 4.13 and FourPhonon 1.3, with our own scripts for the force constants", "known_error": "In our tests near 300 K, some in PBEsol, crystals that were too anharmonic for this method or had imaginary modes came out at 0.3 to 4 times the measured value."}, "notes": ["The crystal is taken as perfectly ordered, and any mixing of its elements on one kind of site, as in a solid solution, would usually lower the conductivity, and greatly if their masses differ widely.", "In r²SCAN the crystal has no gap, or one of under 0.1 eV. Heat that electrons carry, which is most of a good metal's, is left out, and so is their scattering of phonons. In our test, InAs, InSb and black phosphorus, whose calculated gaps are under 0.1 eV, came within 13% of their measured conductivities. Cu, TiC and θ-TaN came within 15% of the lattice's part in published calculations that have that scattering, but W was 4 times as high. Al was about 2 to 3.5 times as high as published even without it. TiN, HfN, TaC and NbC, which were checked for their high values, were 4 to 9 times as high as published lattice parts.", "An element's sites are numbered in the order in which the structure lists them.", "The supercells' electrons are smeared by 0.2 eV, which weakens any anomaly that comes from the Fermi surface.", "Wavevectors q are in the reciprocal axes of the conventional cell."], "caution": "Some of these results are doubtful; see the notes after them.", "structure": {"cell": {"a": 5.624, "c": 11.201}, "sites": [["In", "4c", 0, 0.5, 0], ["In", "4e", 0, 0, 0.2476], ["Ge", "2a", 0, 0, 0], ["S", "2b", 0, 0, 0.5], ["S", "4d", 0, 0.5, 0.25]], "relaxed_in": "r²SCAN", "starting_structure": "a calculated one from the Alexandria database"}, "values": {"conductivity_W_per_m_K": null}, "ground_state": {"method": "r²SCAN", "program": "dft", "energy_above_hull_meV_per_atom": 102, "magnetic_order": "none"}, "notes_on_the_results": {"notes": ["The conductivity isn't settled, since in displacements as large as thermal motion's at 600 K the cubic forces are 33.6% of the harmonic ones, and we trust force constants of the lattice at rest only up to 30%. The fitted force constants give no imaginary phonon.", "Its phonons' widths are on average 17.6% of their frequencies, counting none as over 100%, where we trust this perturbation theory only up to 8%. Without four-phonon scattering, whose calculated rates are unsure once they are so high, the mean width would be 10.4%. The solution itself came to 0.89 W/(m K), as a mean over directions. That and the figures below may be far off, and count as no values. In our tests, crystals that were too anharmonic mostly came out at 0.4 to 0.9 times their measured conductivities, but CuI at 4 times. The force constants were fitted to the forces in 90 randomly displaced supercells, without the long-range forces of Born charges, which need a gap.", "By direction, the solution came to 0.93 W/(m K) in the plane of a and b, and 0.81 along c.", "The heat capacity is 1.85 MJ/(m³ K). In displacements as large as classical thermal motion's, the cubic forces are 34% of the harmonic ones. The strongest bonds set that figure, which says little of a loosely held atom. Over all the modes, most of which carry little heat, the phonons' widths are on average 17.6% of their frequencies, and would be 10.4% without four-phonon scattering. Four-phonon collisions make 29% of the scattering of those that carry the heat.", "Half of the heat is carried by phonons below 43 cm⁻¹, and nine tenths below 123, in a spectrum that reaches 213. Half is carried by free paths of over 3.6 nm, in modes that hold 1.1% of the heat capacity. Half is carried by phonons that are faster than 2.1 km/s, and half by those that live longer than 1.6 ps. These medians follow whichever modes still carry the heat, so more scattering can raise them.", "By frequency, in steps of 20 cm⁻¹ from zero, the shares of the heat are 25, 21, 15, 10, 11, 7, 4 and 2%, with 5% above 160. By branch, counted from the lowest at each wavevector, the first 6 carry 30, 17, 15, 3, 1 and 2%, and the other 18 together 32%.", "These are the 8 modes with the largest shares of the heat on this mesh of 1,210 wavevectors, each with its number of equivalent wavevectors, its frequency, speed and lifetime, and their joint share: branch 1 at q = (1/11, 0, 0), ×4, 12 cm⁻¹, 2.2 km/s, 60 ps, 6.0%; branch 1 at q = (1/11, 0, 1/5), ×8, 18 cm⁻¹, 2.1 km/s, 30 ps, 5.3%; branch 2 at q = (1/11, 0, 0), ×4, 12 cm⁻¹, 2.2 km/s, 40 ps, 4.0%; branch 2 at q = (0, 0, 1/5), ×2, 14 cm⁻¹, 2.2 km/s, 51 ps, 2.9%; branch 1 at q = (0, 0, 1/5), ×2, 14 cm⁻¹, 2.2 km/s, 51 ps, 2.9%; branch 1 at q = (1/11, 1/11, 0), ×4, 18 cm⁻¹, 2.2 km/s, 28 ps, 2.5%; branch 3 at q = (1/11, 1/11, 1/5), ×8, 41 cm⁻¹, 4.0 km/s, 4.5 ps, 2.5%; branch 3 at q = (1/11, 0, 1/5), ×8, 34 cm⁻¹, 4.1 km/s, 3.7 ps, 2.4%. The modes nearest Γ also stand for the longer waves that the mesh misses, so their shares, and those of the lowest frequencies, depend on the mesh. The four-phonon rates are sampled at random, so the lifetime and share of a mode that is scattered mostly that way can be far off.", "It would be 35% higher without four-phonon scattering, the same with one isotope of each element, and the same by relaxation times. Tunnelling between modes gives 26% of it, or 0.23 W/(m K), which is left out of the shares of the heat above. Our own correction for the longest sound waves, which phono3py's mesh samples poorly, gives 10% of the conductivity. In grains of 100 nm, whose walls scatter every phonon, it is 0.77 W/(m K), or 87% as much. That includes 0.23 W/(m K) of tunnelling, which was calculated again with the walls' scattering added to the modes' widths. Of the heat in those grains, tunnelling aside, half is carried below 55 cm⁻¹ and nine tenths below 132, and the lowest three branches carry 54%. With tunnelling, the conductivity within such a grain is 0.81 W/(m K) along a, 0.81 along b and 0.69 along c. Tunnelling isn't calculated again for the mean values without four-phonon scattering and with one isotope of each element, but is held at 0.23 W/(m K).", "By the fitted force constants, the lowest optical mode at Γ is 53 cm⁻¹, moving the atoms mostly perpendicular to c, with 85% of its kinetic energy on In (54% on In2 and 31% on In1) and 14% on Ge; and the lowest mode of the waves that double the cell, at the zone-boundary point q = (0, 0, 1), is 45 cm⁻¹, moving the atoms mostly perpendicular to c, with 79% of its kinetic energy on In (76% on In1) and 17% on Ge. A mode can be low because its atoms are heavy, so these shares needn't show which atom is held most loosely.", "At 600 K its phonons are strongly damped. Heat then also shifts their frequencies, which is left out, and can change the value by a third or more.", "A separate calculation of its harmonic spectrum, by frozen waves, found no imaginary mode at its own wavevectors."]}, "run_times": {"this_property": ["Drawing of randomly displaced supercells: 1 s on 4 vCPUs (Intel Xeon).", "r²SCAN single point, 94 runs: from 11 s (24 atoms, 32 k-points) to 55 s (40 atoms, 72 k-points) on 16 vCPUs (AMD EPYC), summing to 57 min.", "phono3py and FourPhonon, phonon Boltzmann transport with three-phonon scattering and randomly sampled four-phonon processes, after a fit of force constants to given forces (8 atoms, 1,210 three-phonon q-points): 2.9 min on 16 vCPUs (AMD EPYC).", "Together these used 16 vCPU-hours."]}}